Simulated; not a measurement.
{"reaction": "[Mn(C₄H₄O₆)(H₂O)₃] ⇌ [Mn(C₄H₃O₆)(H₂O)₃]⁻ + H⁺", "what": "Loss of a proton from Mn(II) with 1 × L-tartrate, at a net charge of 0", "ligand": {"name": "L-tartrate", "as_a_neutral_molecule": "C₄H₆O₆", "SMILES_without_its_movable_protons,_and_with_its_donors_numbered": "[O-:2]C(=[O:3])[C@H]([O-:1])[C@@H]([O-:6])C([O-:4])=[O:5]"}, "about": "An equilibrium in water at 25 °C and infinite dilution, of the sort that decides what wet etches, cleans and polishes dissolve and keep in solution. A complex here has one central atom, and is given in its lowest form found, with whatever number of bound waters that has. Ions and ligands are crossed to fill series, so many of these species would really precipitate, polymerise or react further, or form too slowly to be seen, and none of that is considered.", "series": ["Loss of a proton from M(II) with 1 × L-tartrate, at a net charge of 0", "Loss of a proton from Mn(II) with 1 × L, at a net charge of 0", "Loss of a proton from Mn(II) with n × L-tartrate, at a net charge of +2 − 2n", "Loss of a proton from Mn(II) with 1 × L-tartrate, at a net charge of q"], "method": {"solvent": "There are two models of the water, both inside a continuum. The fuller one gives each solute 12 explicit outer waters, beyond any that are bound to its centre. The other has no outer waters. The continuum has no hydrogen bonds, and hydrates small or highly charged ions too weakly, so without outer waters a reaction that neutralises charge is often too favourable by many powers of ten.", "structures": "The learned potential OrbMol-v2, with a cheap continuum and corrections from DFT, searched the number of bound waters, the donors, the protons' places, the shape and the conformation. The lowest forms were then relaxed in B3LYP-D4 by PySCF, in C-PCM water with SMD's radii, with def2-SVP on H to F, def2-TZVP on heavier atoms (less the main groups' f functions), and diffuse functions on N, chalcogens and halogens. They were ranked by their free energy in ωB97M-V, the main method, less 8 kJ/mol for each bound water, which is our estimate of its gain from outer waters. The lowest was given outer waters, as were any close second and any likely form with one or two more bound waters, which may last only among outer ones. The lowest of those was then taken, by that method and the potential's vibrations, or by DFT's own where those were in doubt. It's used in every method. The model with no outer waters uses the form from which that cluster was begun, which needn't be its own lowest. Except under its clusters, a species is described below as it is with no outer waters.", "outer_waters": "The learned potential searched about 250 arrangements of the outer waters on that form, and B3LYP-D4 relaxed the whole of the likeliest cluster in which the solute keeps its protons and ligands. Its vibrations are from one-sided differences of DFT's forces, less the potential's estimate of their anharmonic error. A solute X has the chemical potential of X(H₂O)₁₂, less that of (H₂O)₁₂ at a twelfth of the liquid's concentration. One minimum so stands for the liquid's many arrangements. Bound waters may come off as it relaxes, which leaves more than 12 outer ones, and those further ones are subtracted at water's own chemical potential. The solute's conformation isn't searched again among the waters, so it may keep an inner hydrogen bond that they would really open. A free ligand, or an ion with only water's ligands, usually has the mean of two or three independent searches. Any CCSD(T) value with outer waters is ωB97M-V's, plus what CCSD(T) changes in the reaction without them, in which each proton is for this counted as H₃O⁺ less H₂O. There is none if a species has another form among the waters.", "free_energies": "All methods share the terms for nuclear motion: a rigid rotor with B3LYP-D4's unscaled harmonic vibrations, from differences of its forces, with Grimme's free-rotor entropy for modes under about 100 cm⁻¹. Small imaginary wavenumbers, which waters' nearly free turns often give, count as real. The terms include the spin's multiplicity and the symmetry number, which for a complex and its clusters is that of its donors on the nearest ideal polyhedron, halved if it's chiral and its ligand isn't. A linear complex has the whole molecule's, if that is larger. Other forms, conformers and orbital degeneracy aren't counted. Solutes are at 1 mol/L, and water is the pure liquid.", "stand_ins": "So it searched again, with a closed-shell element standing in for the centre, for the forms and outer waters of [Mn(C₄H₃O₆)(H₂O)₃]⁻. DFT relaxed both results with the real element, and the second was taken if it was clearly lower or a new form.", "energies": "Final energies are single points by PySCF, in the def2-TZVPD basis with density fitting, in SMD's continuum of water at 25 °C, with SMD18's radii for Br and I and at least 2 Å for each metal. Elements past Kr have def2's scalar-relativistic core potentials, and there is no other relativity, no spin–orbit coupling and no counterpoise correction. The second continuum is C-PCM, with 1.2 times the van der Waals radii (1.32 Å for H, and at least 2.4 Å for metals) and no surface tensions. The values in a vacuum are on the same structures. There most ions with two or more negative charges don't bind their last electrons, which only the basis holds in. Open shells are unrestricted. Several fillings of the centre's open shell were tried where its levels lie close.", "water": "With outer waters, a water molecule's chemical potential is the step from (H₂O)₁₂ to (H₂O)₁₃, by the means of about 16 searches of each. Without them, it's that of one molecule in the continuum, at 55.34 mol/L.", "protons": "With outer waters, the proton's chemical potential is calculated, as the step from (H₂O)₁₂ to H⁺(H₂O)₁₂. Without them it isn't calculated: its hydration free energy is −1112.5 kJ/mol, which Tissandier and colleagues derived from measurements (as given by Kelly, Cramer and Truhlar, J. Phys. Chem. B 111, 408).", "properties": "Charges, spins and Wiberg's bond orders are of ωB97M-V's orbitals in SMD, in intrinsic atomic orbitals that are built on the free atoms' Hartree–Fock orbitals. The frontier levels are that calculation's too, where the lowest empty one is often a diffuse state, and the dipole is about the centre of mass.", "tests": "Of 464 species that were searched again with twice the starts, 13 came out over 14 kJ/mol lower with outer waters, which is 2.5 powers of ten in a constant, and 13 as much higher. The largest fall was 25 kJ/mol. Of 925 searches of outer waters on ions that had several, 1 ended over 25 kJ/mol above their middle one, or the lower of two. Such a stray is left out, but wouldn't be noticed in a complex with a ligand, which nearly always has only one. In 189 reactions with no outer waters, ωB97M-V/def2-QZVPPD was 2.9 kJ/mol from the main method on average (4.2% of their free energies' mean size). In 189 reactions with no outer waters, ωB97M-V by Psi4 was 0.9 kJ/mol from the main method on average (1.3% of their free energies' mean size).", "runs": "The runs below include those on rival forms, whose warnings needn't apply to the forms that are used."}, "results": [{"model": "with 12 outer waters", "equation": "[Mn(C₄H₄O₆)(H₂O)₃] ⇌ [Mn(C₄H₃O₆)(H₂O)₃]⁻ + H⁺", "known_error": "Against 183 pKa values of complexes and oxoacids that were measured, or follow from measured constants, ωB97M-V's values with 12 outer waters were 1.6 powers of ten off on average (26% of their mean size), with a mean error of −0.3. The other methods' average misses were: PBE0-D3(BJ) 2.2, r²SCAN-D4 2.6, CCSD(T) 2.1 (on 81). Between like-charged cases that differ only in the ion or the ligand, the 1548 changes were off by 55% of their measured mean size, and 90% of the 1221 of a power of ten or more had the right sign. Within one oxidation state, the 563 changes were off by 80% of their measured mean size, and 85% of the 362 of a power of ten or more had the right sign. The check of ωB97M-V, whose marks were 2 powers of ten, 50% and 85%, was missed. For the 50 with this case's charges, the mean error was −1.0, with a standard deviation of 2.2. For the 6 with this ion, the mean error was −0.4, with a standard deviation of 2.2. For the 9 with this ligand, the mean error was −1.7, with a standard deviation of 3.1.", "scatter": "Independent searches of one solute's outer waters scatter by about 6 kJ/mol, which here is a standard deviation of about 1.4 in the value.", "pKa": {"ωB97M-V": 7.6, "PBE0-D3(BJ)": 5.9, "r²SCAN-D4": 5.4}, "agreement": "The 3 methods agree in sign, and span 2.2, or 29% of ωB97M-V's value. They share the structures and the model of the water, whose errors aren't in that spread."}, {"model": "with no outer waters", "equation": "[Mn(C₄H₄O₆)(H₂O)₃] ⇌ [Mn(C₄H₃O₆)(H₂O)₃]⁻ + H⁺", "known_error": "Against 184 pKa values of complexes and oxoacids that were measured, or follow from measured constants, ωB97M-V's values with no outer waters were 3.7 powers of ten off on average (61% of their mean size), with a mean error of −1.6. The other methods' average misses were: PBE0-D3(BJ) 3.7, r²SCAN-D4 3.6, LC-ωPBE-D3(BJ) 3.8, CCSD(T) 4.3 (on 98). Between like-charged cases that differ only in the ion or the ligand, the 1583 changes were off by 91% of their measured mean size, and 87% of the 1256 of a power of ten or more had the right sign. Within one oxidation state, the 564 changes were off by 118% of their measured mean size, and 85% of the 363 of a power of ten or more had the right sign. The check of ωB97M-V, whose marks were 2 powers of ten, 50% and 85%, was missed. For the 51 with this case's charges, the mean error was −1.4, with a standard deviation of 3.9. For the 6 with this ion, the mean error was −0.8, with a standard deviation of 2.0. For the 9 with this ligand, the mean error was −3.4, with a standard deviation of 1.5.", "pKa": {"ωB97M-V": 11.0, "PBE0-D3(BJ)": 13.8, "r²SCAN-D4": 12.0, "LC-ωPBE-D3(BJ)": 14.0}, "agreement": "The 4 methods agree in sign, and span 3.0, or 27% of ωB97M-V's value. They share the structures and the model of the water, whose errors aren't in that spread.", "in_another_continuum": {"ωB97M-V in C-PCM": 13.0}}], "free_energy's_parts_kJ_per_mol": {"ωB97M-V energy in a vacuum": 1414.1, "ωB97M-V SMD solvation": -190.5, "the protons' cited hydration": -1112.5, "B3LYP-D4 nuclear motion, with spin and symmetry": -48.1, "total with no outer waters": 63.0, "ωB97M-V change to the model with outer waters": -19.7, "total with 12 outer waters": 43.3}, "species": [{"species": "[Mn(C₄H₄O₆)(H₂O)₃]", "spin": "sextet", "spins_tried": ["sextet"], "ωB97M-V_⟨S²⟩": 8.752, "coordination_number": 6, "shape": "octahedral", "opposite_each_other": ["H₂O and alcohol OH of C₄H₄O₆", "H₂O and carboxyl O of C₄H₄O₆", "H₂O and carboxyl O of C₄H₄O₆"], "bonds_to_the_centre": [{"donor": "carboxyl O of C₄H₄O₆", "B3LYP-D4_lengths_Å": [2.145, 2.159], "ωB97M-V_bond_orders": [0.19, 0.18]}, {"donor": "alcohol OH of C₄H₄O₆", "B3LYP-D4_lengths_Å": [2.269], "ωB97M-V_bond_orders": [0.12]}, {"donor": "H₂O", "B3LYP-D4_lengths_Å": [2.206, 2.214, 2.229], "ωB97M-V_bond_orders": [0.15, 0.15, 0.14]}], "ωB97M-V_charges_e": {"Mn": 1.45, "C₄H₄O₆": -1.7, "H₂O, on average": 0.08}, "ωB97M-V_spin_on_the_centre": 4.79, "the_ligands'_movable_protons_are_on": {"alcohol O, bound to the centre": 1, "alcohol O": 1}, "most_positive_proton": {"on": "O", "ωB97M-V_charge_e": 0.436, "B3LYP-D4_bond_length_Å": 0.971}, "ωB97M-V_levels_eV": {"highest filled": -9.074, "lowest empty": 0.516}, "ωB97M-V_dipole_D": 26.74, "ωB97M-V_SMD_solvation_energy_kJ_per_mol": -312.6, "B3LYP-D4_zero_point_energy_kJ_per_mol": 426.9, "symmetry_number": 1, "searched": {"relaxations by the learned potential": 528, "constitutions ranked by DFT": 58, "forms that DFT began to relax": 12}, "other_forms": [{"form": "[Mn(C₄H₄O₆)(H₂O)₄]", "spin": "sextet", "shape": "octahedral", "donors": {"carboxyl O of C₄H₄O₆": 2, "H₂O": 4}, "the_ligands'_movable_protons_are_on": {"alcohol O": 2}, "free_energy_above_it_with_no_outer_waters_kJ_per_mol": {"ωB97M-V": 6.9, "PBE0-D3(BJ)": 7.3, "r²SCAN-D4": 0.6, "LC-ωPBE-D3(BJ)": 13.8}}, {"form": "[Mn(C₄H₄O₆)(H₂O)₅]", "spin": "sextet", "shape": "octahedral", "donors": {"carboxyl O of C₄H₄O₆": 1, "H₂O": 5}, "the_ligands'_movable_protons_are_on": {"alcohol O": 2}, "free_energy_above_it_with_no_outer_waters_kJ_per_mol": {"ωB97M-V": 18.2, "PBE0-D3(BJ)": 15.3, "r²SCAN-D4": 9.0, "LC-ωPBE-D3(BJ)": 25.7}}], "B3LYP-D4_harmonic_wavenumbers_cm⁻¹": "6 33 42 57 59 64 74 87 93 100 121 149 156 174 195 221 259 277 286 294 300 316 327 329 352 370 398 425 434 473 494 496 513 549 647 711 764 856 870 960 1038 1072 1127 1185 1206 1308 1327 1346 1357 1445 1448 1570 1573 1574 1619 1640 3003 3099 3614 3748 3753 3753 3755 3828 3829 3831", "B3LYP-D4_atoms_Å": "Mn 0.000 0.000 0.000; O -0.065 0.305 2.137; C -0.387 1.466 2.558; O -0.317 1.851 3.738; C -0.855 2.470 1.487; O -1.427 1.714 0.417; C 0.307 3.358 0.968; O 0.601 4.358 1.916; C 1.591 2.587 0.585; O 1.470 1.554 -0.149; O 2.669 3.053 1.001; H -1.611 3.138 1.924; H -0.060 3.820 0.030; O -0.127 -0.026 -2.210; O -1.724 -1.412 0.021; O 1.441 -1.667 0.107; H -1.709 2.304 -0.302; H 1.576 4.361 1.993; H -0.989 -0.229 -2.608; H 0.192 0.768 -2.670; H -2.606 -1.005 0.042; H -1.769 -2.088 -0.674; H 1.424 -2.324 -0.608; H 1.452 -2.181 0.931", "forms_compared_with_outer_waters": {"about": "Each is from its own search, and as DFT left it. Their free energies are by ωB97M-V and the learned potential's vibrations, and are unsure by about 10 kJ/mol. ", "forms": [{"form": "[Mn(C₄H₄O₆)(H₂O)₃]", "spin": "sextet", "shape": "octahedral", "donors": {"carboxyl O of C₄H₄O₆": 2, "alcohol OH of C₄H₄O₆": 1, "H₂O": 3}, "the_ligands'_movable_protons_are_on": {"alcohol O, bound to the centre": 1, "alcohol O": 1}, "free_energy_kJ_per_mol": 0}, {"form": "[Mn(C₄H₄O₆)(H₂O)₄]", "spin": "sextet", "shape": "octahedral", "donors": {"carboxyl O of C₄H₄O₆": 2, "H₂O": 4}, "the_ligands'_movable_protons_are_on": {"alcohol O": 2}, "free_energy_kJ_per_mol": 2}, {"form": "[Mn(C₄H₄O₆)(H₂O)₅]", "spin": "sextet", "shape": "octahedral", "donors": {"carboxyl O of C₄H₄O₆": 1, "H₂O": 5}, "the_ligands'_movable_protons_are_on": {"alcohol O": 2}, "free_energy_kJ_per_mol": 4}]}, "its_clusters_with_outer_waters": [{"hydrogen_bonds_given_to_the_outer_waters": 7, "hydrogen_bonds_taken_from_them": 8, "ωB97M-V_charge_on_them_e": 0.01, "B3LYP-D4_bonds_to_the_centre_Å": {"carboxyl O of C₄H₄O₆": [2.164, 2.187], "alcohol OH of C₄H₄O₆": [2.271], "H₂O": [2.199, 2.217, 2.274]}, "ωB97M-V_chemical_potential_less_that_with_no_outer_waters_kJ_per_mol": -11.0}], "the_first_cluster's_B3LYP-D4_atoms_Å": "Mn 0.000 0.000 0.000; O -0.382 0.148 2.149; C -0.969 1.192 2.592; O -1.262 1.394 3.784; C -1.294 2.271 1.547; O -1.575 1.604 0.325; C -0.129 3.277 1.371; O -0.073 4.128 2.493; C 1.249 2.645 1.098; O 1.318 1.699 0.246; O 2.223 3.141 1.696; H -2.171 2.843 1.884; H -0.364 3.860 0.460; O -0.321 0.075 -2.192; O -1.478 -1.724 -0.129; O 1.536 -1.560 -0.206; H -1.661 2.233 -0.455; H 0.875 4.231 2.702; H -1.289 0.145 -2.379; H 0.083 0.867 -2.631; H -2.382 -1.324 -0.179; H -1.335 -2.252 -0.934; H 1.182 -2.157 -0.909; H 1.612 -2.114 0.619; O -3.014 0.450 -2.541; H -3.506 0.100 -3.300; H -3.464 0.104 -1.745; O -0.969 -0.751 5.508; H -1.049 -0.005 4.866; H -1.133 -1.545 4.977; O -1.187 -2.390 2.555; H -1.342 -2.455 1.588; H -0.877 -1.456 2.630; O 0.193 -2.633 -2.342; H 0.550 -3.088 -3.119; H 0.077 -1.692 -2.602; O -3.858 -1.326 2.692; H -4.522 -2.015 2.845; H -2.993 -1.788 2.747; O 3.045 1.898 -1.832; H 2.473 1.837 -1.028; H 3.342 0.965 -1.956; O -3.697 -0.195 0.169; H -3.882 -0.591 1.055; H -3.060 0.532 0.346; O 1.551 -2.950 2.100; H 0.602 -2.901 2.355; H 1.747 -3.897 2.024; O -1.814 2.959 -1.926; H -2.330 2.225 -2.319; H -0.929 2.883 -2.341; O 4.671 3.009 0.297; H 3.866 3.029 0.860; H 4.329 2.661 -0.550; O 3.734 -0.782 -1.776; H 3.601 -1.306 -2.580; H 3.017 -1.074 -1.168; O 0.719 2.381 -3.164; H 0.819 2.496 -4.121; H 1.636 2.273 -2.800"}, {"species": "[Mn(C₄H₃O₆)(H₂O)₃]⁻", "spin": "sextet", "spins_tried": ["sextet"], "ωB97M-V_⟨S²⟩": 8.752, "coordination_number": 6, "shape": "octahedral", "opposite_each_other": ["H₂O and alcohol O of C₄H₃O₆", "H₂O and carboxyl O of C₄H₃O₆", "H₂O and carboxyl O of C₄H₃O₆"], "bonds_to_the_centre": [{"donor": "alcohol O of C₄H₃O₆", "B3LYP-D4_lengths_Å": [2.057], "ωB97M-V_bond_orders": [0.27]}, {"donor": "carboxyl O of C₄H₃O₆", "B3LYP-D4_lengths_Å": [2.209, 2.214], "ωB97M-V_bond_orders": [0.16, 0.16]}, {"donor": "H₂O", "B3LYP-D4_lengths_Å": [2.261, 2.264, 2.273], "ωB97M-V_bond_orders": [0.13, 0.13, 0.13]}], "ωB97M-V_charges_e": {"Mn": 1.42, "C₄H₃O₆": -2.64, "H₂O, on average": 0.07}, "ωB97M-V_spin_on_the_centre": 4.78, "the_ligands'_movable_protons_are_on": {"alcohol O": 1}, "most_positive_proton": {"on": "O", "ωB97M-V_charge_e": 0.43, "B3LYP-D4_bond_length_Å": 0.971}, "ωB97M-V_levels_eV": {"highest filled": -8.076, "lowest empty": 0.61}, "ωB97M-V_dipole_D": 25.25, "ωB97M-V_SMD_solvation_energy_kJ_per_mol": -503.1, "B3LYP-D4_zero_point_energy_kJ_per_mol": 394.0, "symmetry_number": 1, "searched": {"relaxations by the learned potential": 528, "constitutions ranked by DFT": 64, "forms that DFT began to relax": 18}, "other_forms": [{"form": "[Mn(C₄H₄O₆)(OH)(H₂O)₃]⁻", "spin": "sextet", "shape": "octahedral", "donors": {"carboxyl O of C₄H₄O₆": 2, "H₂O": 3, "OH": 1}, "the_ligands'_movable_protons_are_on": {"alcohol O": 2}, "free_energy_above_it_with_no_outer_waters_kJ_per_mol": {"ωB97M-V": 5.8, "PBE0-D3(BJ)": 6.1, "r²SCAN-D4": 0.2, "LC-ωPBE-D3(BJ)": 11.8}}, {"form": "[Mn(C₄H₄O₆)(OH)(H₂O)₂]⁻", "spin": "sextet", "shape": "octahedral", "donors": {"carboxyl O of C₄H₄O₆": 1, "alcohol OH of C₄H₄O₆": 2, "H₂O": 2, "OH": 1}, "the_ligands'_movable_protons_are_on": {"alcohol O, bound to the centre": 2}, "free_energy_above_it_with_no_outer_waters_kJ_per_mol": {"ωB97M-V": 7.9, "PBE0-D3(BJ)": 6.6, "r²SCAN-D4": 7.2, "LC-ωPBE-D3(BJ)": 5.9}}], "B3LYP-D4_harmonic_wavenumbers_cm⁻¹": "62i 33 49 61 64 75 80 89 101 106 128 131 153 172 205 212 242 260 282 302 318 327 332 354 372 414 416 451 452 459 469 511 553 656 733 756 856 862 964 1027 1094 1134 1181 1271 1306 1323 1340 1406 1447 1574 1575 1576 1589 1603 2974 3016 3608 3754 3758 3758 3830 3835 3835", "B3LYP-D4_atoms_Å": "Mn 0.000 0.000 0.000; O 0.817 2.005 0.463; C 1.027 2.117 1.720; O 1.416 3.167 2.280; C 0.736 0.852 2.570; O 0.890 -0.311 1.829; C -0.707 0.942 3.172; O -0.763 1.866 4.245; C -1.802 1.276 2.138; O -1.842 0.598 1.063; O -2.599 2.196 2.434; H 1.415 0.886 3.445; H -0.925 -0.077 3.542; O -1.082 0.678 -1.866; O -0.678 -2.120 -0.420; O 1.742 -0.477 -1.380; H 2.271 0.293 -1.644; H -2.026 0.862 -1.736; H -1.569 -2.192 -0.798; H -0.686 -2.700 0.358; H 1.528 -0.933 -2.209; H -1.540 2.428 4.055; H -1.039 0.101 -2.645", "forms_compared_with_outer_waters": {"about": "Each is from its own search, and as DFT left it. Their free energies are by ωB97M-V and the learned potential's vibrations, and are unsure by about 10 kJ/mol. ", "forms": [{"form": "[Mn(C₄H₃O₆)(H₂O)₃]⁻", "spin": "sextet", "shape": "octahedral", "donors": {"carboxyl O of C₄H₃O₆": 2, "alcohol O of C₄H₃O₆": 1, "H₂O": 3}, "the_ligands'_movable_protons_are_on": {"alcohol O": 1}, "free_energy_kJ_per_mol": 0}, {"form": "[Mn(C₄H₄O₆)(OH)(H₂O)₃]⁻", "spin": "sextet", "shape": "octahedral", "donors": {"carboxyl O of C₄H₄O₆": 2, "H₂O": 3, "OH": 1}, "the_ligands'_movable_protons_are_on": {"alcohol O": 2}, "free_energy_kJ_per_mol": 17}]}, "its_clusters_with_outer_waters": [{"hydrogen_bonds_given_to_the_outer_waters": 6, "hydrogen_bonds_taken_from_them": 9, "ωB97M-V_charge_on_them_e": -0.26, "B3LYP-D4_bonds_to_the_centre_Å": {"alcohol O of C₄H₃O₆": [2.123], "carboxyl O of C₄H₃O₆": [2.194, 2.215], "H₂O": [2.252, 2.256, 2.257]}, "ωB97M-V_chemical_potential_less_that_with_no_outer_waters_kJ_per_mol": -37.8}], "the_first_cluster's_B3LYP-D4_atoms_Å": "Mn 0.000 0.000 0.000; O 0.796 1.849 0.926; C 0.869 1.777 2.197; O 1.229 2.727 2.933; C 0.441 0.432 2.820; O 0.648 -0.612 1.926; C -1.060 0.501 3.247; O -1.222 1.288 4.410; C -2.003 0.991 2.133; O -1.903 0.475 0.984; O -2.837 1.879 2.446; H 1.013 0.300 3.757; H -1.345 -0.547 3.455; O -0.860 0.822 -1.918; O -0.765 -2.032 -0.614; O 1.869 -0.354 -1.204; H 2.411 0.446 -1.445; H -1.854 0.850 -1.893; H -1.750 -1.984 -0.734; H -0.608 -2.598 0.187; H 1.593 -0.765 -2.048; H -1.967 1.889 4.220; H -0.622 0.164 -2.604; O 1.813 2.505 5.598; H 1.590 2.546 4.636; H 2.698 2.891 5.661; O -0.180 -3.133 1.800; H 0.681 -3.590 1.679; H 0.083 -2.191 2.009; O -4.334 2.560 0.269; H -3.787 2.336 1.069; H -4.124 3.485 0.071; O -3.552 0.903 -1.725; H -4.061 1.136 -2.516; H -3.850 1.530 -1.010; O 2.444 -4.087 1.380; H 2.547 -4.485 0.502; H 2.730 -3.142 1.268; O 3.034 -1.431 1.190; H 2.174 -1.086 1.584; H 2.921 -1.190 0.251; O 1.710 3.726 -0.759; H 1.365 3.078 -0.091; H 1.004 3.750 -1.447; O -3.433 -1.750 -0.974; H -3.793 -2.284 -1.697; H -3.548 -0.812 -1.262; O 1.674 5.190 1.709; H 1.706 4.926 0.769; H 1.515 4.332 2.170; O 0.213 -1.492 -3.147; H 0.178 -2.100 -3.900; H -0.146 -1.980 -2.375; O 3.371 1.814 -1.762; H 2.821 2.582 -1.455; H 3.499 1.956 -2.712; O -0.315 3.449 -2.629; H -0.488 2.496 -2.440; H -0.007 3.471 -3.547"}], "run_times": ["a search by a learned potential (OrbMol-v2, with a cheap continuum), with single points by B3LYP-D4 in C-PCM water in PySCF (33 atoms): 713 s on 16 vCPUs (AMD EPYC).", "relaxation of the likeliest forms by B3LYP-D4 in C-PCM water, in PySCF, 4 runs (27 to 33 atoms): 607 to 2,634 s each on 16 vCPUs (AMD EPYC, Intel Xeon).", "a search by a learned potential (OrbMol-v2, with a cheap continuum), with single points and forces by B3LYP-D4 in C-PCM water in PySCF, 2 runs (29 to 30 atoms): 934 to 964 s each on 16 vCPUs (AMD EPYC, Intel Xeon).", "a search by a learned potential (OrbMol-v2, with a cheap continuum), with single points by B3LYP-D4 in C-PCM water in PySCF (3 atoms): 18 s on 8 vCPUs (AMD EPYC).", "relaxation of the likeliest forms by B3LYP-D4 in C-PCM water, in PySCF (3 atoms): 17 s on 4 vCPUs (AMD EPYC).", "vibrations by B3LYP-D4 in C-PCM water, in PySCF (3 atoms): 5 s on 4 vCPUs (AMD EPYC).", "def2-TZVPD single points in PySCF, in four functionals in SMD water, and in ωB97M-V also in C-PCM and a vacuum, 2 runs (3 to 20 atoms): 11 to 1,116 s each on 4 vCPUs (AMD EPYC).", "def2-TZVPD single points in PySCF, in four functionals in SMD water, and in ωB97M-V also in C-PCM and a vacuum, 14 runs (23 to 33 atoms): 648 to 1,930 s each on 8 vCPUs (AMD EPYC, Intel Xeon).", "vibrations by B3LYP-D4 in C-PCM water, in PySCF, 3 runs (26 to 30 atoms): 746 to 1,372 s each on 32 vCPUs (AMD EPYC, Intel Xeon).", "vibrations by B3LYP-D4 in C-PCM water, in PySCF, 3 runs (23 to 24 atoms): 854 to 1,149 s each on 16 vCPUs (AMD EPYC, Intel Xeon).", "a search of outer waters by a learned potential (OrbMol-v2, with a cheap continuum), 5 runs (59 to 66 atoms): 978 to 1,452 s each on 32 vCPUs (AMD EPYC, Intel Xeon).", "relaxation with outer waters by B3LYP-D4 in C-PCM water, in PySCF, 7 runs (59 to 66 atoms): 1,292 to 2,522 s each on 32 vCPUs (AMD EPYC, Intel Xeon).", "def2-TZVPD single points in PySCF, in three functionals in SMD water, 5 runs (59 to 66 atoms): 1,494 to 1,995 s each on 32 vCPUs (AMD EPYC).", "vibrations with outer waters by B3LYP-D4 in C-PCM water, in PySCF, 10 runs (59 to 60 atoms): 1,972 to 4,076 s each on 32 vCPUs (AMD EPYC, Intel Xeon).", "a search by a learned potential (OrbMol-v2, with a cheap continuum and a closed-shell stand-in for the centre), with single points and forces by B3LYP-D4 in C-PCM water in PySCF (29 atoms): 873 s on 16 vCPUs (AMD EPYC).", "a search of outer waters by a learned potential (OrbMol-v2, with a cheap continuum), with a closed-shell stand-in for the centre, 2 runs (59 to 62 atoms): 1,225 to 1,537 s each on 32 vCPUs (Intel Xeon)."]}